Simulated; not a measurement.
{"formula": "LuV2O6", "space_group": "P-1", "property": "magnetic ordering temperature, exchange couplings and magnons", "method": {"name": "r²SCAN linear response, with a classical Monte Carlo", "program": "The DFT code and UppASD 6.0.2"}, "notes": ["These values belong to the calculated collinear order, which may well not be the real one, and another order would have others.", "The spins are turned slightly, with all the electrons free to relax, and the energy is mapped on E = −Σ J e·e over pairs of unit vectors, so a positive J favours parallel spins.", "The response leaves out the U with which the crystal was relaxed.", "The model leaves out anisotropy, which can hold a collinear order against a small gain.", "The Curie–Weiss temperature is much rougher than an ordering temperature, and can have the wrong sign where couplings compete.", "A coupling's neighbours are the number of such pairs that an atom of its first site has, on average.", "With the same couplings, quantum spins S would have mean-field and Curie–Weiss temperatures (S + 1)/S times as large as these classical ones.", "An element's sites are numbered as they come in the structure.", "The remaining notes are on the crystal's structure and ground state.", "r²SCAN+U can choose the wrong magnetic order, or give one to a crystal that really has none.", "A U can give moments to a compound with one d electron that really has none, as it does the metal SrVO₃, and VO₂, whose ions really pair.", "With a U, an order of the d orbitals can distort a crystal far more than it really does."], "caution": "Some of these results are doubtful; see the notes after them.", "structure": {"cell": {"a": 5.083, "b": 6.584, "c": 7.247, "alpha": 74.67, "beta": 69.52, "gamma": 69.78}, "sites": [["Lu", "2i", 0.0266, 0.0337, 0.2197], ["V", "2i", 0.2476, 0.3572, 0.3547], ["V", "2i", 0.2823, 0.3794, 0.8333], ["O", "2i", 0.1415, 0.3836, 0.1238], ["O", "2i", 0.1774, 0.4487, 0.5865], ["O", "2i", 0.188, 0.1199, 0.8971], ["O", "2i", 0.1988, 0.1053, 0.4491], ["O", "2i", 0.3478, 0.7061, 0.2243], ["O", "2i", 0.381, 0.6923, 0.7439]], "relaxed_in": "r²SCAN+U (U = 1 eV on V)", "starting_structure": "a calculated one from the Alexandria database"}, "values": {"neel_temperature_K": null, "mean_field_temperature_K": null, "curie_weiss_temperature_K": 9.6, "model_keeps_the_order": false, "magnon_bandwidth_meV": null, "mean_spins_with_what_they_induce_μB": {"V2": 1.0}, "chief_couplings": [{"pair": "V2–V2", "distance_Å": 3.26, "neighbours": 1, "spins": "parallel", "J_meV": 0.42}, {"pair": "V2–V2", "distance_Å": 4.63, "neighbours": 1, "spins": "parallel", "J_meV": 1.0}, {"pair": "V2–V2", "distance_Å": 4.65, "neighbours": 1, "spins": "opposed", "J_meV": -0.59}, {"pair": "V2–V2", "distance_Å": 5.08, "neighbours": 2, "spins": "parallel", "J_meV": 0.25}, {"pair": "V2–V2", "distance_Å": 6.14, "neighbours": 1, "spins": "opposed", "J_meV": -0.35}, {"pair": "V2–V2", "distance_Å": 7.25, "neighbours": 2, "spins": "opposed", "J_meV": 0.7}, {"pair": "V2–V2", "distance_Å": 7.25, "neighbours": 2, "spins": "opposed", "J_meV": 0.01}]}, "ground_state": {"method": "r²SCAN+U", "program": "dft", "energy_above_hull_meV_per_atom": 63, "magnetic_order": "antiferromagnetic", "kind_of_order_is_decided_in_this_method": false}, "notes_on_the_results": {"notes": ["In this calculation it is an insulator.", "All of one atom's couplings add up to: V2 +1.05 meV. In such a sum each counts as positive where it favours this order. The model fades them out between 7 and 14 Å, and each sum is of the faded ones, though the chief couplings are given whole. Couplings that aren't listed change these sums markedly. In the model, parallel spins lie 0.72 meV per spin below this order, with the structure held.", "Cooled in UppASD, the model ends in another collinear order, 1.2 meV per spin below this order. That gain is 68.8% of the cooled state's energy. In that state the V2–V2 pairs at 4.65 Å that are opposed in this order have a mean cosine of +1.00, and the V2–V2 pairs at 7.25 Å that are opposed in this order have a mean cosine of +1.00.", "In a classical Monte Carlo (UppASD) the cooled state orders at 8.5 K, against 13 K in mean field. Since that state isn't the collinear order that was calculated, neither of its temperatures is given as a value. Couplings from small turns may not hold so far from the calculated order, so they suggest only that turning some spins would lower it.", "The response is on a k-mesh of 72 points, with a smearing of 0.05 eV.", "The remaining notes are on the crystal's structure and ground state.", "The crystal's relaxation began in space group C2/m with 9 atoms in the primitive cell, and didn't keep that symmetry.", "Against the structure on which the magnetic orders were first compared, the lowest one's relaxation strains the crystal by up to 1.5% and shifts atoms by up to 0.30 Å."]}, "run_times": {"this_property": ["r²SCAN single point (36 atoms, 48 k-points, spin-polarised, light settings): 50 s on 16 vCPUs (AMD EPYC).", "r²SCAN single point with exchange couplings (36 atoms, 72 k-points, spin-polarised): 15 min on 16 vCPUs (Intel Xeon).", "UppASD, classical Heisenberg Monte Carlo temperature scan with the model's ground state (4 spins and 214 couplings per cell, supercells of some thousands of spins): 2.1 min on 2 vCPUs (AMD EPYC).", "Together these used 4.2 vCPU-hours."]}}